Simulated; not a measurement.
{"formula": "Mg2Pt2Sn", "space_group": "Immm", "property": "band gap", "method": {"name": "HSE06, without phonons or spin–orbit coupling", "program": "dft", "known_error": "In our tests HSE06 closed several narrow gaps, of up to 0.3 eV, and an optical one of 0.75 eV. A zero can also be false where the real crystal has a lower symmetry."}, "caution": "The crystal's structure or ground state is in some doubt; see the notes after the results.", "structure": {"cell": {"a": 4.367, "b": 5.573, "c": 7.695}, "sites": [["Mg", "4i", 0, 0, 0.3079], ["Pt", "4g", 0, 0.2653, 0], ["Sn", "2b", 0, 0.5, 0.5]], "relaxed_in": "r²SCAN", "starting_structure": "a guess, made by putting other elements into a known structure and scaling its cell"}, "values": {"band_gap_eV": 0.0, "band_gap_with_spin_orbit_eV": null}, "ground_state": {"method": "r²SCAN", "program": "dft", "energy_above_hull_meV_per_atom": 114, "band_gap_eV": 0.0, "band_gap_with_spin_orbit_eV": 0.0, "magnetic_order": "none"}, "notes_on_the_results": {"notes": ["HSE06 with spin–orbit coupling wasn't run, since so plain a metal would have no gap with it either.", "The remaining notes are on the crystal's structure and ground state.", "Another structure of this formula, one from our own calculations in space group P3m1, lies 91 meV per atom below the crystal."]}, "run_times": {"this_property": ["HSE06 single point with band energies (5 atoms, 180 k-points, bands at 8 k-points): 13 s on 16 vCPUs (AMD EPYC)."]}}